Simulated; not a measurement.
{"formula": "FeHC5O4", "space_group": "C2/m", "property": "optical response and colour of a metal", "method": {"name": "r²SCAN", "program": "dft", "known_error": "In our tests on 21 metals, its reflectance near 633 nm missed the measured one by 4 percentage points in the median, but by 19 to 28 in copper, TiN and AuAl₂, and in an earlier test by 38 in VN."}, "notes": ["The spectrum is that of independent particles, without local fields or spin–orbit coupling. The free electrons' damping isn't calculated, but taken as 0.1 eV. The transitions between bands are smeared by 0.1 eV, and their lifetimes, which would smooth peaks and dips, are left out.", "A reflectance is a flat surface's at normal incidence, and the colour is that of its mirror reflection in daylight. They and ε are means over polarisations. The film is free-standing and has that mean ε, and the sunlight is AM1.5G. The sphere is far smaller than the wavelength, and a value for a range is a mean over photon energy.", "These are the figures of the magnetic order that is given, and can change much with that order. The plasma energy and colour can be far off if the moments are false. Its magnetic order, with its orbitals, has less symmetry than the structure, and so adds to any difference between polarisations. Domains, or warmth, would average that part out.", "The remaining notes are on the crystal's structure and ground state.", "Without a U, r²SCAN can turn an insulating oxide or halide with moments into a metal.", "r²SCAN can give a metal moments that are too large, or that the real one lacks, and can choose the wrong order."], "caution": "The crystal's structure or ground state is in some doubt; see the notes after the results.", "structure": {"cell": {"a": 6.183, "b": 17.401, "c": 4.611, "beta": 116.25}, "sites": [["Fe", "4g", 0, 0.2092, 0], ["H", "4i", 0.1908, 0, 0.4371], ["C", "4i", 0.3288, 0, 0.6844], ["C", "8j", 0.0893, 0.4297, 0.1618], ["C", "8j", 0.2122, 0.3603, 0.3504], ["O", "8j", 0.201, 0.135, 0.347], ["O", "8j", 0.2384, 0.3004, 0.2065]], "relaxed_in": "r²SCAN", "starting_structure": "a measured one from the Crystallography Open Database"}, "values": {"unscreened_plasma_energy_of_free_electrons_eV": null, "polarisation_of_plasmon_and_onset": "none, as they are those of the mean ε", "lowest_plasmon_eV": null, "interband_onset_eV": null, "reflectance_percent": {"450 nm": 13, "550 nm": 13, "633 nm": 11, "650 nm": 11}, "permittivity_at_633_nm": {"ε1": 4.1, "ε2": 0.46}, "interband_ε2": {"0.5 eV": 9.8, "0.75 eV": 1.1, "1 eV": 2.5, "1.25 eV": 1.7, "1.5 eV": 0.89, "2 eV": 0.52, "3 eV": 1.0, "5 eV": 2.1}, "colour_CIELAB": {"L*": 42, "a*": -1, "b*": -3, "C*": 3}, "sunlight_absorbed_by_an_opaque_piece_percent": 86, "daylight_through_a_10_nm_film_percent": 90, "width_of_hyperbolic_range_eV": 0.14, "absorption_of_a_small_sphere_in_water_um2_per_um3": {"400 to 700 nm": 2.8, "700 to 1350 nm": 4.6}, "mean_interband_ε2_from_800_to_2500_nm": 2.5}, "ground_state": {"method": "r²SCAN", "program": "dft", "energy_above_hull_meV_per_atom": 166, "magnetic_order": "ferromagnetic", "kind_of_order_is_decided_in_this_method": false}, "notes_on_the_results": {"notes": ["In this method it is a semimetal, whose few free carriers depend on how the Fermi level is smeared. Their plasma energy comes out about 0.3 eV (0.4 at 37° from b, 0.1 at 40° from c and 0.1 at 12° from a), which is too rough to count as a value, and the plasmon gets none either.", "Up to 8 eV, the mean ε₂ of the transitions between bands has local peaks of 2.8 at 1.1 eV, 1.0 at 2.5 eV and 4.1 at 3.6 eV. It is already over 1 at 0.3 eV, the lowest energy that is looked at, so no onset is given. But it falls under 1 higher up. Counting only energies below 5 eV, it stays there longest from 1.45 eV, and that stretch ends at 2.47 eV.", "At 633 nm, depending on the polarisation, the reflectance runs from 7 to 16%, a contrast of 9 points.", "Between 0.5 and 5 eV, a small sphere of it in water absorbs with its most prominent peak at 0.76 eV, where its cross-section for each volume is 11 μm² per μm³ and ε is −2.8 + 2.3i for the polarisation that absorbs most. By 5 eV that cross-section has risen further, to 26. The sphere's plasmon needs ε₁ near −3.5 and a small ε₂.", "From 0.63 eV to 0.77 eV the crystal is hyperbolic: ε₁ is negative for one polarisation and positive for another, and in both larger in size than ε₂. The loss matters least at 0.72 eV, where ε is −5.4 + 3.2i at 53° from c and 2.8 + 0.15i at 14° from a. Its lower end is set by the negative ε₁, and just beyond it ε is −11 + 12i at 50° from c. Its upper end is set by the negative ε₁, and just beyond it ε is −1.8 + 2.3i at 51° from b.", "The remaining notes are on the crystal's structure and ground state.", "A distortion to a lower symmetry strains the crystal by up to 0.2% and shifts atoms by up to 0.05 Å, which is averaged out in the structure that is given."]}, "run_times": {"this_property": ["r²SCAN single point with independent-particle optics (22 atoms, 440 k-points, 85 empty bands, spin-polarised): 82 min on 16 vCPUs (AMD EPYC)."]}}